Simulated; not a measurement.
{"formula": "CaMg3", "space_group": "Cmcm", "property": "optical response and colour of a metal", "method": {"name": "r²SCAN", "program": "dft", "known_error": "In our tests on 21 metals, its reflectance near 633 nm missed the measured one by 4 percentage points in the median, but by 19 to 28 in copper, TiN and AuAl₂, and in an earlier test by 38 in VN."}, "notes": ["The spectrum is that of independent particles, without local fields or spin–orbit coupling. The free electrons' damping isn't calculated, but taken as 0.1 eV. The transitions between bands are smeared by 0.1 eV, and their lifetimes, which would smooth peaks and dips, are left out.", "A reflectance is a flat surface's at normal incidence, and the colour is that of its mirror reflection in daylight. They and ε are means over polarisations. The film is free-standing and has that mean ε, and the sunlight is AM1.5G. The sphere is far smaller than the wavelength, and a value for a range is a mean over photon energy.", "The lowest plasmon is taken as the first energy at which ε₁ rises through zero with an ε₂ under 2, or under 5 if that zero is sharp. The strongest peak of energy loss can lie far higher. Over 8 eV ε₁ often grazes zero, so the plasmon can be many eV wide, and another zero could have counted. Its energy hasn't been tested against measurement.", "The remaining notes are on the crystal's structure and ground state.", "The crystal's structure is within 0.1 Å of space group P6_3/mmc."], "caution": "The crystal's structure or ground state is in some doubt; see the notes after the results.", "structure": {"cell": {"a": 6.82, "b": 11.881, "c": 5.302}, "sites": [["Ca", "4c", 0, 0.1677, 0.25], ["Mg", "4c", 0, 0.6579, 0.25], ["Mg", "8g", 0.238, 0.4214, 0.25]], "relaxed_in": "r²SCAN", "starting_structure": "a calculated one from the Alexandria database"}, "values": {"unscreened_plasma_energy_of_free_electrons_eV": 5.04, "least_unscreened_plasma_energy_over_polarisations_eV": 4.55, "polarisation_of_plasmon_and_onset": "along a", "lowest_plasmon_eV": 10.27, "interband_onset_eV": null, "reflectance_percent": {"450 nm": 76, "550 nm": 82, "633 nm": 82, "650 nm": 82}, "permittivity_at_633_nm": {"ε1": -17, "ε2": 7.9}, "interband_ε2": {"0.5 eV": 147, "0.75 eV": 53, "1 eV": 25, "1.25 eV": 23, "1.5 eV": 13, "2 eV": 7.5, "3 eV": 3.3, "5 eV": 2.2}, "plasmonic_quality_−ε1/ε2_at_633_nm": 2.1, "colour_CIELAB": {"L*": 92, "a*": -2, "b*": 4, "C*": 4}, "sunlight_absorbed_by_an_opaque_piece_percent": 17, "daylight_through_a_10_nm_film_percent": 40, "width_of_hyperbolic_range_eV": 0.0, "absorption_of_a_small_sphere_in_water_um2_per_um3": {"400 to 700 nm": 23, "700 to 1350 nm": 2.3}, "mean_interband_ε2_from_800_to_2500_nm": 42}, "ground_state": {"method": "r²SCAN", "program": "dft", "energy_above_hull_meV_per_atom": 53, "magnetic_order": "none"}, "notes_on_the_results": {"notes": ["The free electrons' plasma energy is 5.04 eV (5.3 along a, 5.3 along b and 4.5 along c). The plasmon is given for light polarised along a, where the crystal conducts best. With the transitions between bands, the lowest plasmon lies at 10.27 eV, where that polarisation's ε₁ rises through zero and ε₂, with the free electrons' part, is 0.12.", "For light polarised along a, the ε₂ of the transitions between bands is already over 1 at 0.3 eV, the lowest energy that is looked at, so no onset is given. A clear window, in which it stays under 1 just above the plasmon, is looked for only where the plasmon lies under 5 eV.", "At 633 nm, depending on the polarisation, it reflects 79% along a, 79% along b and 87% along c, a contrast of 7 points by the unrounded values.", "The absorption of a small sphere of it in water has no strong, clear peak between 0.5 and 5 eV, but rises to 210 μm² per μm³ by 5 eV. The sphere's plasmon needs ε₁ near −3.5 and a small ε₂.", "The remaining notes are on the crystal's structure and ground state.", "Another structure of this formula, one from the Materials Project in space group Fm-3m, lies 8 meV per atom below the crystal."]}, "run_times": {"this_property": ["r²SCAN single point with independent-particle optics (8 atoms, 300 k-points, 114 bands, k·p interpolation between the k-points): 95 s on 4 vCPUs (AMD EPYC)."]}}